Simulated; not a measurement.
{"fragment": "cyclo[CH2CHCHCHCHCH]", "formula": "C6H7", "covered_by": "Cl*, 6 in the cell, or 5.9 a nm²", "face": "Ru(0001)", "about": "Part of a network of reactions for the thermal atomic layer deposition of Ru on itself. The slab was cut from the crystal at rev-vdW-DF2's lattice (a = 2.711, c = 4.276 Å), and is 6.4 Å thick, with its lowest 50% of atoms held. In rev-vdW-DF2's tests of this slab with Cl, CO and an adatom, a finer k-mesh than the energies' moved an energy of adsorption by up to 0.01 eV (0.5%), a wider cell (where the site was the same) by 0.01 eV (0.6%), and more held layers by 0.07 eV (3.3%), where the percentages are of those energies' mean size.", "method": "Plane-wave PAW DFT in our DFT code. rev-vdW-DF2 made the structures and vibrations, from starts that learned potentials proposed, and r²SCAN+rVV10, optB88-vdW and RPBE are single points on those structures. optB88-vdW is close kin to rev-vdW-DF2, so their agreement shows little. RPBE has no dispersion, so it binds large fragments too weakly, to the slab and to each other. A star marks what is adsorbed. Energies are electronic, with no zero-point energy unless they say so. PET-MAD ran with D3 dispersion. The slab is Ru64, with its lowest 32 atoms held, in a cell of 1.02 nm² by 22.5 Å, with a dipole correction. Its k-mesh is 2×2 shifted for structures and 3×3 shifted for energies, which are extrapolated from a Gaussian smearing of 0.2 eV. Each energy had a search for lower electronic states. rev-vdW-DF2's also tested for a magnet, and the other methods have spin only where it found one. In a bond or a structure the slab's atoms are marked (s) and the layer's (l), and z is from the slab's highest atom under the layer alone. Atoms count as bonded within 1.22 times the sum of their covalent radii plus 0.1 Å, and hollows of different stacking aren't told apart. Wavenumbers are with the slab held still, so by the reduced mass the stretch of a bond to one of its atoms is too low, by up to about half where that atom is much the lighter. The layer is held still too, so the stretch of a heavy atom's bond to one of its light atoms can be several times too low. The layer's copies are spectators, and whatever the equation names is added to them. Every structure has that same count, which stay whole on the slab but are arranged anew, and its energy is taken against the layer alone, as its own search arranged it, which needn't be the lowest way. What is added can squeeze the spectators into the rest of a small cell, which can cost more than on a wide face at this coverage. Only a metal atom that is added, bare or in a complex, may bond to spectators, and not if one of its ligands is their like. Any other bond to one counts as another species, and so as another step. Whether such a layer would form, or last at a process's temperature, isn't tested here.", "the_layer_alone_in_rev-vdW-DF2": {"copies_by_their_bonds": {"Cl to 3 Ru": 4, "Cl to 2 Ru": 2}}, "known_errors": ["Against 9 binding energies of H, O and small molecules on Ru, Rh and Ir, derived from measurements, the mean absolute error was 0.33 eV (29% of the mean size) in rev-vdW-DF2, 0.49 (43%) in r²SCAN+rVV10, 0.33 (29%) in optB88-vdW and 0.29 (25%) in RPBE. In rev-vdW-DF2, all of them were too strong. RPBE's error is mostly that of NH₃ and two alkanes, which it binds too weakly or not at all. In rev-vdW-DF2, 7 differences between them of over 0.2 eV (0.61 on average) were 25% off, and 100% had the right sign. So rev-vdW-DF2 missed our pass mark (0.2 eV and 25%, with differences under 50% off and 85% right in sign). Trends between faces are barely tested. No measured case had a halogen, a precursor or a large ligand, or was on Mo or a compound.", "That check is of clean faces. Among spectators only two values were checked, water's binding among O on Ru and CO's barrier to burning among O on Rh (with 0.44 of a layer, against the measured 0.5), and the mean absolute error was 0.18 eV (20% of the mean size) in rev-vdW-DF2, 0.33 (37%) in r²SCAN+rVV10, 0.18 (21%) in optB88-vdW and 0.27 (30%) in RPBE. These are too few for a pass.", "A lower arrangement may exist. A fragment that is no step's reactant has seldom had such a start.", "Of 161 random states and tops on covered faces, a search twice as long from another seed found one lower by over 0.1 eV for 29 (18%), by 1.12 eV at most, and only a higher one for 25. It found one for 1 of the 2 that had none.", "In 14 random cases with no spin in the narrower cells, VASP's r²SCAN+rVV10 gave the saddles' heights over their two ends within 0.008 eV of this program's on average (1.0% of their mean size), and 0.04 eV at worst."], "search": "The learned potential PET-MAD relaxed 72 starts, and then 32 changes to the lowest. Some were set aside, as it broke up (2 starts). Another learned potential relaxed the lowest again. DFT relaxed 5 of the proposed structures.", "reaction": "6 CH4(g) → cyclo[CH2CHCHCHCHCH]* + 8.5 H2(g)", "its_energy_eV": {"covered": {"rev-vdW-DF2": 5.43, "r²SCAN+rVV10": 6.08, "optB88-vdW": 5.41, "RPBE": 8.29, "range": "2.88 eV, 46% of their mean size (0.67 eV without RPBE)", "signs": "agree"}, "clean": {"rev-vdW-DF2": 3.92, "r²SCAN+rVV10": 4.41, "optB88-vdW": 4.05, "RPBE": 6.37}}, "rise_from_the_clean_face_eV": {"rev-vdW-DF2": 1.51, "r²SCAN+rVV10": 1.67, "optB88-vdW": 1.36, "RPBE": 1.92, "range": "0.56 eV, 35% of their mean size (0.31 eV without RPBE)", "signs": "agree"}, "in_rev-vdW-DF2": {"bonded": "C to 1 Ru (×5)", "bonded_on_the_clean_face": "C to 1 Ru (×5)", "bonds_to_the_slab_Å": {"C1–Ru(s)": [2.21], "C3–Ru(s)": [2.33], "C5–Ru(s)": [2.3], "C10–Ru(s)": [2.17], "C12–Ru(s)": [2.46]}, "own_bonds_Å": {"C1–C3": 1.46, "C3–C5": 1.41, "C5–C7": 1.5, "C7–C10": 1.5, "C1–C12": 1.43, "C10–C12": 1.45}, "bader_charge_e": -0.17, "bader_charges_e": {"C1": -0.12, "C3": -0.11, "C5": -0.11, "C7": 0.06, "C10": -0.12, "C12": -0.13}, "work_function_eV": {"the_layer_alone": 5.26, "with_it": 5.04}, "wavenumbers_cm-1": "144 161 192 233 275 305 381 436 540 550 595 772 808 818 851 872 915 931 948 968 1015 1064 1116 1128 1150 1277 1293 1356 1369 1390 1411 1444 2811 3032 3036 3058 3070 3095 3100", "to_the_nearest_spectators_Å": ["H6–Cl(l) 2.39", "H8–Cl(l) 2.48", "H13–Cl(l) 2.50"], "structure_Å": "C1 0.00 0.00 2.20; H2 -0.75 -0.69 2.60; C3 1.41 -0.37 2.21; H4 1.67 -1.41 2.44; C5 2.41 0.62 2.33; H6 3.40 0.30 2.64; C7 1.98 1.98 2.82; H8 2.75 2.75 2.69; H9 1.82 1.90 3.92; C10 0.69 2.41 2.17; H11 0.34 3.39 2.49; C12 -0.33 1.39 2.12; H13 -1.37 1.65 2.33; Ru(s) -0.43 0.08 0.04; Ru(s) 2.24 0.10 0.10; Ru(s) 0.89 2.42 0.01; Cl(l) 4.73 -1.57 1.96; Cl(l) 5.13 2.45 2.03; Cl(l) -3.26 0.01 2.36"}, "run_times": ["a search for a fragment's layers with the learned potential PET-MAD (77 atoms): 969 s on 16 vCPUs (AMD EPYC).", "anneals by molecular dynamics, and relaxations with a learned potential, and not DFT (70 atoms): 92 s on one shared H100.", "relaxations with a learned potential, and not DFT, 2 runs (70 to 83 atoms): 1 s each on one shared H100.", "rev-vdW-DF2 relaxation of a slab in our DFT code, 9 runs (70 to 83 atoms): 33 to 192 s each on 16 vCPUs (AMD EPYC, Intel Xeon).", "rev-vdW-DF2 single point on a slab in our DFT code, with a search for lower electronic states, 3 runs (70 to 83 atoms): 41 to 543 s each on 16 vCPUs (AMD EPYC, Intel Xeon).", "a search for a fragment's poses with the learned potential PET-MAD (77 atoms): 193 s on 16 vCPUs (AMD EPYC).", "a search for a fragment's poses among spectators with the learned potential PET-MAD (83 atoms): 341 s on 16 vCPUs (AMD EPYC).", "r²SCAN+rVV10 single point on a slab in our DFT code, with a search for lower electronic states, 2 runs (70 to 83 atoms): 159 to 208 s each on 16 vCPUs (AMD EPYC, Intel Xeon).", "optB88-vdW single point on a slab in our DFT code, with a search for lower electronic states, 2 runs (70 to 83 atoms): 43 to 61 s each on 16 vCPUs (AMD EPYC).", "RPBE single point on a slab in our DFT code, with a search for lower electronic states, 2 runs (70 to 83 atoms): 26 to 79 s each on 16 vCPUs (AMD EPYC, Intel Xeon).", "rev-vdW-DF2 force constants of an adsorbate by finite differences in our DFT code, 3 runs (83 atoms): 381 to 600 s each on 16 vCPUs (AMD EPYC, Intel Xeon)."]}